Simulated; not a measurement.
{"formula": "Sm2Bi2Ti3O12", "space_group": "I4/mmm", "property": "effective masses", "method": {"name": "r²SCAN without spin–orbit coupling or phonons, as the bare bands' conductivity masses, averaged over each edge's carriers at 300 K", "program": "Our DFT code and BoltzTraP2 26.3.1", "known_error": "We have no test with 4f electrons in the core, and in our tests against HSE06 with spin–orbit coupling, r²SCAN's mean masses were 8% off for the electrons of 12 semiconductors and 13% off for the holes of nine, which were mostly too light."}, "notes": ["A carrier's mass is the harmonic mean over directions.", "The distance to the next band is the least at one k-point, among the states within 0.1 eV of the edge.", "Real 4f levels, which are left out, can lie within the gap, and then take the place of a band edge.", "Values are capped at 50 mₑ. A heavier mass is only rough, and the interpolation's noise can make it far too light.", "Coordinates of k are in the reciprocal axes of the conventional cell.", "The remaining notes are on the crystal's structure and ground state.", "Sm is calculated as trivalent, with its 4f electrons held in the core, so their moment and levels are left out. Its PAW file is pslibrary's, regenerated with an added f projector that was set by agreement with VASP.", "Sm's empty 4f level may really lie below the conduction band, and narrow the gap.", "The gap in r²SCAN is usually too narrow, unless a real 4f level lies inside it.", "The ground state's values with spin–orbit coupling are our DFT code's without it, plus the changes that VASP finds in r²SCAN, since our DFT code can't add it with our PAW files that hold 4f electrons in the core."], "structure": {"cell": {"a": 3.793, "c": 32.663}, "sites": [["Sm", "4e", 0, 0, 0.4343], ["Bi", "4e", 0, 0, 0.289], ["Ti", "2a", 0, 0, 0], ["Ti", "4e", 0, 0, 0.1271], ["O", "4c", 0, 0.5, 0], ["O", "4d", 0, 0.5, 0.25], ["O", "4e", 0, 0, 0.0587], ["O", "4e", 0, 0, 0.1815], ["O", "8g", 0, 0.5, 0.1136]], "relaxed_in": "r²SCAN", "starting_structure": "a calculated one from the Materials Project"}, "values": {"electron_mass_mₑ": 0.69, "electron_masses_by_direction_mₑ": {"in the ab plane": 0.46, "along c": "over 50"}, "electron_density_of_states_mass_mₑ": 1.1, "effective_density_of_conduction_states_at_300_K_per_cm3": 3e+19, "conduction_bottom_at": "zone-boundary point k = (0, 0, 1)", "distance_to_the_next_conduction_band_eV": 0.07, "hole_mass_mₑ": 2.3, "hole_masses_by_direction_mₑ": {"in the ab plane": 1.6, "along c": "over 50"}, "hole_density_of_states_mass_mₑ": 3.6, "effective_density_of_valence_states_at_300_K_per_cm3": 1.7e+20, "valence_top_at": "zone-boundary point k = (0.5, 0.5, 0)", "distance_to_the_next_valence_band_eV": 0.0}, "ground_state": {"method": "r²SCAN", "program": "our DFT code", "energy_above_hull_meV_per_atom": 35, "magnetic_order_without_4f_moments": "none"}, "notes_on_the_results": {"notes": ["Electrons, whose edge lies at the zone-boundary point k = (0, 0, 1): 0.46 mₑ in the ab plane and over 59000 along c, with a harmonic mean of 0.69. Their density-of-states mass, with all bands and valleys, is 1.13 mₑ. At the edge's own wavevector, the next band lies 0.09 eV higher. Among the states within 0.1 eV of the edge, that vertical distance falls to about 0.07 eV.", "Holes, whose edge lies at the zone-boundary point k = (0.5, 0.5, 0): 1.58 mₑ in the ab plane and 70 along c, with a harmonic mean of 2.34. Their density-of-states mass, with all bands and valleys, is 3.56 mₑ. At the edge's own wavevector, the next band lies 0.02 eV lower. Among the states within 0.1 eV of the edge, that vertical distance falls to zero."]}, "run_times": {"this_property": ["Our DFT code, r²SCAN single point with band energies, 3 runs (19 atoms, 49 k-points): from 11 s (bands at 2 k-points) to 27 s (bands at 35 k-points) on 4 vCPUs (AMD EPYC), summing to 58 s.", "Our DFT code, r²SCAN single point with band energies, 4 runs (19 atoms, 49 k-points): from 14 s (bands at 148 k-points) to 30 s (bands at 320 k-points) on 16 vCPUs (AMD EPYC), summing to 85 s.", "BoltzTraP2, band interpolation and Boltzmann transport (19 atoms, 9 bands, 331 irreducible k-points): 13 s on 4 vCPUs (AMD EPYC).", "Together these used 27 vCPU-minutes."]}}